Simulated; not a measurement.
{"formula": "BaIrGa", "space_group": "P4/nmm", "property": "relaxed structure and formation energy", "method": {"name": "r²SCAN+rVV10", "program": "our DFT code", "known_error": "On layered crystals in our tests, it missed measured formation enthalpies by 0.08 eV per atom and volumes by 1.9% on average. Its competing phases and elements may have used one too. Put on one zero, their energies agreed within 0.13 meV per atom in nine of ten, but about one magnetic run in fifty ended in another state."}, "notes": ["A learned potential took the relaxation's first steps, and DFT finished it. No distortion of lower symmetry was looked for, except any that an order of spins or orbitals brings, so the crystal may be unstable against one.", "The values with spin–orbit coupling rest on a further run, with no atom moved. All the others leave it out. In our tests on six compounds, our DFT code and VASP differed by 0.01 eV per atom on average in the coupling's effect on the formation energy.", "The hull is built from a list of measured and predicted phases of these elements, in the same method. Most of those were relaxed by a learned potential and then loosely by DFT, which in a few left the potential's cell as it was.", "In our tests the cohesive energies of 22 transition metals missed by 0.4 eV per atom on average, and a compound carries its elements' errors in proportion.", "The formation energy is relative to bcc Ba, fcc Ir and α-Ga."], "caution": "Some of these results are doubtful; see the notes after them.", "structure": {"origin_choice": 2, "cell": {"a": 4.424, "c": 8.009}, "sites": [["Ba", "2c", 0.25, 0.25, 0.3036], ["Ir", "2a", 0.75, 0.25, 0], ["Ga", "2c", 0.25, 0.25, 0.8497]], "relaxed_in": "r²SCAN+rVV10", "before_relaxation": {"source": "a calculated one from the Alexandria database", "space_group": "P4/nmm", "origin_choice": 2, "cell": {"a": 4.472, "c": 8.284}, "sites": [["Ba", "2c", 0.25, 0.25, 0.3004], ["Ir", "2a", 0.75, 0.25, 0], ["Ga", "2c", 0.25, 0.25, 0.8526]]}}, "values": {"formation_energy_eV_per_atom": -0.534, "energy_above_hull_meV_per_atom": 1, "cohesive_energy_eV_per_atom": 4.82, "band_gap_eV": 0.0, "states_at_fermi_level_per_eV_per_atom": 0.09, "unenhanced_sommerfeld_coefficient_mJ_per_K2_per_mol_of_atoms": 0.21, "density_g_per_cm3": 8.46, "volume_Å3_per_atom": 26.12, "magnetic_order": "none", "formation_energy_with_spin_orbit_eV_per_atom": -0.515, "band_gap_with_spin_orbit_eV": 0.0, "states_at_fermi_level_with_spin_orbit_per_eV_per_atom": 0.19, "dimensions_of_bonding": 2, "is_polar": false, "nearest_neighbours_Å": {"Ir–Ga": 2.52, "Ba–Ir": 3.29}, "neighbours": {"Ba": "4 Ir at 3.29 Å and 4 Ga at 3.36 Å", "Ir": "4 Ga at 2.52 Å, 4 Ir at 3.13 Å and 4 Ba at 3.29 Å", "Ga": "4 Ir at 2.52 Å and 4 Ba at 3.36 Å"}, "shortest_distances_of_other_pairs_Å": {"Ga–Ga": 3.95}, "lowest_mixture_of_other_formulas": [{"formula": "BaIr2Ga2", "space_group": "Fddd", "share_of_atoms": 0.556, "formation_energy_eV_per_atom": -0.618, "structure_is_from": "OQMD"}, {"formula": "Ba2IrGa", "space_group": "R3m", "share_of_atoms": 0.444, "formation_energy_eV_per_atom": -0.43, "structure_is_from": "OQMD"}], "energy_above_that_mixture_meV_per_atom": 1}, "notes_on_the_results": {"notes": ["The states at the Fermi level are averaged over about 0.1 eV. Its bands overlap so little that this average may be what gives it most of them, so they and the Sommerfeld coefficient are only rough.", "The strongest bonds, judged by their lengths, form layers, and the shortest contact between those is Ba–Ga at 4.37 Å.", "Another structure of this formula, one built by analogy with a form of BaCuGa, in space group P2_13, lies 38 meV per atom above the crystal.", "The relaxed crystal is itself among the listed phases, one from Alexandria.", "No lower state came from starting with parallel spins.", "Any gap is under 0.05 eV, as the valence and conduction bands touch or nearly do.", "With spin–orbit coupling it has no gap, as the valence and conduction bands overlap by at least 0.19 eV. Without it there is none, as they touch.", "Its bands, in r²SCAN+rVV10, touch or overlap only slightly, and that functional can close a real gap."]}, "run_times": {"relaxation_and_ground_state": ["The learned potential PET-MAD, first guess at the structure, which DFT may not use (6 atoms): 17 s on 4 vCPUs (Intel Xeon).", "Our DFT code, r²SCAN+rVV10 single point, 5 runs (6 atoms): from 8 s (192 k-points, light settings) to 16 s (576 k-points) on 4 vCPUs (AMD EPYC), summing to 57 s.", "Our DFT code, r²SCAN+rVV10 relaxation (6 atoms, 128 k-points, 4 steps): 16 s on 4 vCPUs (AMD EPYC).", "Our DFT code, r²SCAN+rVV10 relaxation (6 atoms, 294 k-points, 3 steps): 9 s on 16 vCPUs (AMD EPYC).", "Our DFT code, r²SCAN+rVV10 single point with band energies, 2 runs (6 atoms, 294 k-points): 12 s (bands at 148 k-points) and 12 s (bands at 418 k-points) on 16 vCPUs (AMD EPYC).", "Our DFT code, r²SCAN+rVV10 single point with band energies, 2 runs (6 atoms, 294 k-points, bands at 16 k-points): 13 to 14 s each on 4 vCPUs (AMD EPYC).", "Our DFT code, r²SCAN+rVV10 single point with density of states (6 atoms, 128 k-points, 1,024-point k-mesh for the density of states): 16 s on 4 vCPUs (AMD EPYC).", "Our DFT code, r²SCAN+rVV10+SOC single point with density of states (6 atoms, 128 k-points, 1,024-point k-mesh for the density of states): 18 s on 16 vCPUs (AMD EPYC).", "Our DFT code, r²SCAN+rVV10+SOC single point with band energies (6 atoms, 128 k-points, bands at 12 k-points): 9 s on 16 vCPUs (AMD EPYC).", "Together these used 25 vCPU-minutes."]}}